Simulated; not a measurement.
{"formula": "BaTiF6", "space_group": "R-3m", "property": "point defect", "of": {"defect": "K on Ba's site"}, "method": {"name": "r²SCAN supercell at one k-point, searched from several starting structures in PBEsol, corrected for its size, and set against HSE06's band edges", "program": "VASP 6.6.1, with our DFT code for the band edges and the permittivity, and pydefect 0.10.1 for the correction", "known_error": "Twenty-four acceptors' levels were 0.26 eV from measured ones on average, and mostly too deep; formation energies were 0.5 eV off for Schottky and Frenkel pairs, nearly all in halides, and a like calculation of neutral oxygen vacancies was 0.8 eV off."}, "notes": ["Charges from +1 to −1 were calculated, in a supercell of 64 atoms whose images lie 9.8 Å apart. There, at one mean-value k-point, away from Γ, VASP relaxed ten defect structures with PBEsol, and then, with r²SCAN, the best at each charge that the defect held. A relaxation stops, often at its first step in the second functional, once it is predicted to gain under 4 meV more in the first or 8 meV in the second, and that gain is counted. One that runs out of steps may have up to 50 meV left. The size correction (after Kumagai and Oba) uses a static permittivity of 9.7 to 12.2 by axis.", "Only the nearest neighbours are listed, so longer bonds may be left out.", "The remaining notes are on the crystal's structure and ground state.", "The gap of a halide in r²SCAN is typically 25 to 35% too narrow, by our tests."], "caution": "Some of these results are doubtful; see the notes after them.", "structure": {"cell": {"a": 7.408, "c": 7.224}, "sites": [["Ba", "3a", 0, 0, 0], ["Ti", "3b", 0, 0, 0.5], ["F", "18h", 0.1163, 0.8837, 0.6562]], "relaxed_in": "r²SCAN", "starting_structure": "a calculated one from the Materials Project"}, "values": {"stable_charges": null, "transition_levels": null, "formation_energy_with_fermi_level_at_valence_band_top_eV": null, "formation_energy_with_fermi_level_in_mid_gap_eV": null}, "ground_state": {"method": "r²SCAN", "program": "our DFT code", "energy_above_hull_meV_per_atom": 0, "magnetic_order": "none"}, "notes_on_the_results": {"notes": ["The band edges are HSE06's, by our DFT code, 6.7 eV apart. Aligned by the mean electrostatic potential, HSE06's valence-band top lies 1.05 eV below r²SCAN's, and its conduction-band bottom 0.65 eV above r²SCAN's, whose gap is 5.01 eV with the supercell's settings. Unless it is said below, a deep level stays put while those edges move, so its depth changes by that edge's shift.", "The defect's levels aren't settled, since at a charge of −1 a run didn't finish or didn't settle.", "The study goes on without counting those runs of the defect, so none of the numbers below is settled. The perfect crystal itself may gain by the distortion that one of the defect's states sets off. As the Fermi level rises through the gap, the defect's charge goes from 0 to −1. (0/−1) lies 1.85 eV above the valence-band top and 4.86 eV below the conduction-band bottom: its hole traps itself on a single F (one with 1 Ba, 1 K and 1 Ti neighbours). That comes from the closed shell's own orbital, counted from the band edge, which avoids the self-interaction that spreads such a carrier. This level moves with that edge, so HSE06's shift is no part of its depth.", "At a charge of −1, it has 12 F at 2.82 to 3.01 Å, where Ba had 12 F at 2.79 to 2.90 Å. At a charge of 0 the defect has the trapped hole. 91% of its orbital is on one F. The F's bond to Ti, of 1.86 Å, lengthens by 0.43 Å, its bond to Ba, of 2.75 Å, lengthens by 0.12 Å, and its bond to K, of 2.99 Å, shortens by 0.02 Å. The F moves 0.19 Å relative to those neighbours.", "Formation energy, not settled: −0.36 eV with the Fermi level in mid-gap (1.15 eV at the valence-band top and −3.71 eV at the conduction-band bottom), under the conditions of growth that favour the defect most, with chemical potentials, counted from the elements at 0 K, of −5.59 eV for K and −11.17 eV for Ba, in equilibrium with F₂ gas at 1000 K and 1 bar and solid KTiF₅ (structure by analogy). Where the energy is below zero, the defect would form until it had moved the Fermi level.", "At a charge of 0 the defect can capture an electron from the conduction-band bottom, which frees 4.86 eV. Its luminescence isn't settled, since its levels aren't, so these numbers are only for information. The atoms then move, by 4.2 amu^½ Å in mass-weighted distance, and give 2.23 eV to phonons, so the emission peaks at 2.64 eV. Of that relaxation, 0.61 eV is the correction for the cell's size, mostly for the ions' polarisation beyond it. The motion and its forces are only those within the cell. By the forces that set off that motion, the phonons' mean energy is 41 meV, and so the Huang–Rhys factor is 55. That makes the band 0.71 eV wide at half its height in the cold, and 0.87 eV at 300 K. The two states' parabolas cross 0.78 eV up, which is the classical barrier to capture without light. Any error in HSE06's gap passes into these energies.", "At a charge of −1 at least one starting structure didn't settle, or rearranged the whole cell, and is left out."]}, "run_times": {"this_property": ["Our DFT code, r²SCAN single point (8 atoms, 100 k-points): 6 s on 4 vCPUs (AMD EPYC).", "Our DFT code, HSE06 single point with band energies (8 atoms, 54 k-points, bands at 1 k-point): 15 s on 16 vCPUs (AMD EPYC).", "Our DFT code, r²SCAN single point with band energies (8 atoms, 160 k-points, bands at 4 k-points): 6 s on 4 vCPUs (AMD EPYC).", "Our DFT code, r²SCAN DFPT Γ-point phonons, permittivity and Born charges with their ground state (8 atoms, 100 k-points, further k-points of its own for the field's response): 16 s on 16 vCPUs (AMD EPYC).", "pydefect, finite-size charge corrections, 15 runs: 2 to 4 s each on 4 vCPUs (AMD EPYC), summing to 40 s.", "Its runs, timed or not, include those on the perfect crystal, and any on an element, but not those behind its hull of competing phases."]}}